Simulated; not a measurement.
{"formula": "Ra2CrNbO6", "space_group": "Fm-3m", "property": "refractive index and optical absorption", "method": {"name": "r²SCAN+U by independent particles, moved to HSE06's gap, without excitons, local fields, phonons or spin–orbit coupling", "program": "dft", "known_error": "We have no test on magnets, and in our tests on 54 other crystals with direct gaps over 1.2 eV, it missed the refractive index measured below the gap by 3% on average."}, "notes": ["In a magnet one shift for all transitions is crude, and those within an ion's own shell, which colour many such crystals, are missing. Its magnetic order, with its orbitals, has less symmetry than the given structure, and so adds to any difference between polarisations. Domains, or warmth, would average that part out.", "The onsets share the error of HSE06's gap. In our tests on 44 magnetic insulators of 3d metals, HSE06 missed the measured gap, mostly an edge of absorption, by 0.7 eV on average, and was usually too wide.", "The remaining notes are on the crystal's structure and ground state.", "Nearly all the compounds of Ra from which the hull is built are copies of like elements' compounds, so a missing competing phase is likelier than usual.", "In our tests on oxides, the gap in r²SCAN with a U missed measured ones by 0.5 eV on average, and was about as often too wide as too narrow.", "r²SCAN+U can choose the wrong magnetic order, or give one to a crystal that really has none."], "caution": "Some of these results are doubtful; see the notes after them.", "values": {"refractive_index_at_long_wavelengths": 2.24, "electronic_permittivity": 5.03, "refractive_index_at_589_nm": 2.32, "abbe_number": 23, "onset_of_direct_absorption_at_1_per_μm_eV": 4.14, "onset_above_band_gap_eV": 0.49, "onset_of_direct_absorption_at_10_per_μm_eV": 4.53, "direct_absorption_at_589_nm_per_μm": 0, "efficiency_of_an_ideal_solar_cell_0.5_μm_thick_by_direct_absorption_percent": 0.0}, "structure": {"cell": {"a": 8.171}, "sites": [["Ra", "8c", 0.25, 0.25, 0.25], ["Cr", "4a", 0, 0, 0], ["Nb", "4b", 0.5, 0.5, 0.5], ["O", "24e", 0.2528, 0, 0]], "relaxed_in": "r²SCAN+U (U = 1 eV on Cr)", "starting_structure": "a guess, made by putting other elements into a known structure and scaling its cell"}, "ground_state": {"method": "r²SCAN+U", "program": "dft", "energy_above_hull_meV_per_atom": 26, "magnetic_order": "antiferromagnetic"}, "notes_on_the_results": {"notes": ["Every transition is moved up by 1.10 eV, which makes the least direct gap 3.74 eV, as in HSE06. The band gap in HSE06 is 3.65 eV, and without phonons nothing is absorbed between the two.", "The transition across r²SCAN+U's least direct gap is forbidden or nearly so: its Kane energy 2|p|²/m is under 0.01 eV. The first transition at that point whose mean Kane energy is 1 eV or more lies 1.30 eV higher.", "Direct absorption that is under 1 per μm, but can still matter in a thick piece, begins at the least direct gap of 3.74 eV.", "Some polarisation reaches 1 per μm at 4.12 eV, and at 4.29 eV all of them do, a spread of 0.18 eV.", "Up to 11 eV, the mean ε₂, smoothed by 0.1 eV, has a peak of 8.4 at 6.1 eV.", "The order of its spins splits polarisations that the given structure makes alike, so the spread of the onsets is unsure, and the birefringence may owe something to that order.", "The remaining notes are on the crystal's structure and ground state.", "The crystal lies 26 meV per atom above another structure of this formula, one built by analogy with a form of Ba₂CrNbO₆, in space group P6_3/mmc.", "In rougher runs, whose k-points may differ, another magnetic order lies only 1.4 meV per Cr above the one that is given, and has a gap in r²SCAN+U that is about 0.5 eV wider."]}, "run_times": {"this_property": ["HSE06 single point with band energies (20 atoms, 32 k-points, bands at 1 k-point, spin-polarised): 69 s on 32 vCPUs (Intel Xeon).", "r²SCAN+U single point with independent-particle optics, 2 runs (20 atoms, 216 k-points, spin-polarised): 49 s (1 k-point for the optics, 72 empty bands) and 12 min (100 empty bands, k·p interpolation between the k-points) on 16 vCPUs (Intel Xeon).", "Together these used 4.1 vCPU-hours."]}}